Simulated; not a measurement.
{"formula": "Cu2NiSn", "space_group": "P4/mmm", "property": "orbital make-up of the electronic states", "method": {"name": "r²SCAN, with Löwdin's projections of the states", "program": "our DFT code", "known_error": "In our tests on 61 crystals, our DFT code and VASP agreed within 0.05 eV on a centre and 1 point on a share nine times in ten, but another choice of orbitals often changes a share by 10 to 60% of itself, and typically moves a centre by 0.1 eV, or by 0.3 for an early metal's d and 0.7 for a metal's p."}, "notes": ["Our DFT code projects the states on free atoms' orbitals, made orthogonal by Löwdin's method, and our own script averages over energy, so counts and shares are approximate.", "A shell's centre is the mean energy of the middle 80% of its filled states, over all its element's atoms, and its marks are the means around their 10% and 90% points. Its count includes its share of the bonds, so a formally empty shell has one too.", "Energies are from the Fermi level, and states are counted down to −12 eV, or −17 for Sn 5s and Sn 5p. A shell may have gaps between its marks, so its centre is a mean and needn't be a level. Weight in a distant band can pull a mark far out, and the centre too.", "Densities of states are of both spins, and are converged to about 5%, except beside narrow peaks and in dips. Those at the Fermi level are averaged over about 0.1 eV, so beside a steep edge they take in its tail.", "The rest of the states lies in shells that aren't named, such as most elements' outer s, or in no orbital, as between the atoms. Most metals' empty p shells aren't projected on, so their neighbours' counts and shares take in part of that weight.", "These states are calculated without spin–orbit coupling, which would split Sn 5p."], "values": {"filled_shells": {"Cu 3d": {"electrons_per_atom": 9.8, "centre_eV": -3.35, "lower_mark_eV": -4.5, "upper_mark_eV": -2.1}, "Ni 3d": {"electrons_per_atom": 9.0, "centre_eV": -1.77, "lower_mark_eV": -3.6, "upper_mark_eV": -0.8}, "Sn 5s": {"electrons_per_atom": 1.5, "centre_eV": -8.46, "lower_mark_eV": -10.8, "upper_mark_eV": -2.6}, "Sn 5p": {"electrons_per_atom": 3.2, "centre_eV": -4.37, "lower_mark_eV": -7.4, "upper_mark_eV": -0.8}}, "states_at_the_fermi_level_per_eV_per_atom": 0.4, "mean_states_per_eV_per_atom_in_ranges_from_the_fermi_level": {"−1.5 to 0 eV": 0.87, "−0.3 to 0 eV": 0.48, "0 to 0.3 eV": 0.36, "0 to 1.5 eV": 0.3}, "shares_at_the_fermi_level_percent": {"Ni 3d": 38, "Sn 5p": 29, "Cu 3d": 13, "Sn 5s": 3, "the rest": 17}, "states_at_the_fermi_level_per_eV_per_atom_of_its_element": {"Cu 3d": 0.11, "Ni 3d": 0.61, "Sn 5s": 0.055, "Sn 5p": 0.47}}, "structure": {"cell": {"a": 3.703, "c": 3.919}, "sites": [["Cu", "2e", 0, 0.5, 0.5], ["Ni", "1a", 0, 0, 0], ["Sn", "1c", 0.5, 0.5, 0]], "relaxed_in": "r²SCAN", "starting_structure": "a calculated one from the Alexandria database"}, "ground_state": {"method": "r²SCAN", "program": "our DFT code", "energy_above_hull_meV_per_atom": 107, "magnetic_order": "none"}, "notes_on_the_results": {"notes": ["Within 1.5 eV of the Fermi level the density of states, per eV and atom and averaged over about 0.1 eV, is highest (2.56) at the lower end of that range. Within 1.5 eV of the Fermi level it is lowest (0.26) at the upper end of that range."]}, "run_times": {"this_property": ["Our DFT code, r²SCAN single point with density of states (4 atoms, 900 k-points, 5,508-point k-mesh for the density of states): 35 s on 4 vCPUs (Intel Xeon)."]}}